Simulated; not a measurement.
{"formula": "RhSnRuO6", "space_group": "P4_2nm", "property": "Bader charges", "method": {"name": "r²SCAN, with Bader's analysis of the density", "program": "our DFT code", "known_error": "In our tests on over 100 crystals, our DFT code's and VASP's mean charges of an element differed by 0.01 e in the median, and by about 0.3 e at most, in perchlorates, where our DFT code's match a calculation with all the electrons."}, "notes": ["A Bader charge is not an oxidation state: in a salt it's usually smaller, and in an alloy it also counts how the atoms share the space.", "Our own script averages the atoms' charges, and gives any maximum of the density on a bond between two like atoms of a non-metal or metalloid to those atoms.", "Electrons between the atoms, as in an electride, count as an atom's unless the density has a maximum there.", "The values leave out spin–orbit coupling.", "The remaining notes are on the crystal's structure and ground state.", "Without a U, r²SCAN can turn an insulating oxide or halide with moments into a metal.", "The magnetic orders were compared without spin–orbit coupling, which is strong on Ru, and can change which is lowest.", "r²SCAN can give a metal moments that are too large, or that the real one lacks, and can choose the wrong order."], "structure": {"cell": {"a": 4.584, "c": 9.454}, "sites": [["Rh", "2a", 0, 0, 0], ["Sn", "2a", 0, 0, 0.3317], ["Ru", "2a", 0, 0, 0.6638], ["O", "4c", 0.1858, 0.1858, 0.8308], ["O", "4c", 0.1954, 0.1954, 0.5028], ["O", "4c", 0.1999, 0.1999, 0.1625]], "relaxed_in": "r²SCAN", "starting_structure": "a calculated one from the Alexandria database"}, "values": {"mean_charges_e": {"Rh": 1.64, "Sn": 2.59, "Ru": 1.98, "O": -1.04}, "mean_basin_volumes_Å3": {"Rh": 11.1, "Sn": 9.9, "Ru": 10.6, "O": 11.3}}, "ground_state": {"method": "r²SCAN", "program": "our DFT code", "energy_above_hull_meV_per_atom": 73, "magnetic_order": "ferrimagnetic"}, "run_times": {"this_property": ["Our DFT code, r²SCAN single point with Bader charges (18 atoms, 512 k-points, spin-polarised): 62 s on 16 vCPUs (AMD EPYC)."]}}